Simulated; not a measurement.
{"formula": "Dy3CuSiS7", "space_group": "P6_3", "property": "lattice thermal conductivity", "of": {"temperature_K": 600}, "method": {"name": "the phonons' Boltzmann equation with three-phonon, four-phonon and isotope scattering, and wave-like tunnelling between branches, on forces from r²SCAN", "program": "Our DFT code, phono3py 4.13 and FourPhonon 1.3, with our own scripts for the force constants", "known_error": "In our test of r²SCAN near 300 K on 7 crystals with such strongly damped phonons, it was typically a factor of 1.4 from the measured value, and mostly too low."}, "notes": ["The crystal is taken as perfectly ordered, and any mixing of its elements on one kind of site, as in a solid solution, would usually lower the conductivity, and greatly if their masses differ widely.", "The conductivity is a mean over directions, for the perfect lattice as it is at 0 K, whether or not that survives to this temperature.", "The force constants were fitted to the forces in 58 randomly displaced supercells, with Born charges found by perturbation theory in our DFT code with r²SCAN.", "The strongest bonds set the cubic forces' share, which says little of a loosely held atom.", "The carriers' medians are weighted by the heat that each mode carries, and that of the free path needn't be the product of the other two. These medians follow whichever modes still carry the heat, so more scattering can raise them.", "Branches are counted from the lowest at each wavevector.", "The phonons' mesh has 275 wavevectors, and a listed mode's share of the heat is that of all its equivalent wavevectors together. The modes nearest Γ also stand for the longer waves that the mesh misses, so their shares, and those of the lowest frequencies, depend on the mesh.", "Tunnelling between branches is in the conductivity, and is left out of the shares of the heat and of the medians.", "The 4f levels of Dy, which scatter phonons and hold heat in a real crystal, are left out.", "An element's sites are numbered in the order in which the structure lists them.", "Wavevectors q are in the reciprocal axes of the conventional cell.", "Our tests of these vibrations against measurement had no crystal with a partly filled 4f shell in the core.", "The remaining notes are on the crystal's structure and ground state.", "Dy is calculated as trivalent, with its 4f electrons held in the core, so their moment and levels are left out. Its PAW file is pslibrary's, regenerated with an added f projector that was set by agreement with VASP.", "r²SCAN puts Cu's and Ag's filled d levels too high, so such a compound's gap is typically 0.6 to 1.1 eV too narrow, and can close."], "caution": "Some of these results are doubtful; see the notes after them.", "structure": {"cell": {"a": 9.862, "c": 5.689}, "sites": [["Dy", "6c", 0.1291, 0.3574, 0], ["Cu", "2a", 0, 0, 0.4563], ["Si", "2b", "1/3", "2/3", 0.5892], ["S", "2b", "1/3", "2/3", 0.2201], ["S", "6c", 0.0943, 0.257, 0.4721], ["S", "6c", 0.1067, 0.5833, 0.7378]], "relaxed_in": "r²SCAN", "starting_structure": "a calculated one from the Materials Project"}, "values": {"conductivity_W_per_m_K": 1.1, "conductivity_by_axis_W_per_m_K": {"a": 1.1, "b": 1.1, "c": 1.3}, "isotopically_pure_conductivity_W_per_m_K": 1.1, "conductivity_in_100_nm_grains_W_per_m_K": 0.92, "conductivity_by_axis_within_one_100_nm_grain_W_per_m_K": {"a": 0.85, "b": 0.85, "c": 1.1}, "frequency_below_which_heat_is_carried_in_100_nm_grains_cm-1": {"50%": 43, "90%": 113}, "percent_of_heat_by_the_lowest_three_branches_in_100_nm_grains": 72, "lattice_thermal_diffusivity_mm2_per_s": 0.56, "isochoric_heat_capacity_MJ_per_m3_K": 2.01, "heat_carriers": {"median_free_path_nm": 24, "median_speed_km_per_s": 2.4, "median_lifetime_ps": 7.4, "percent_of_heat_capacity_that_carries_half_the_heat": 0.32}, "frequency_below_which_heat_is_carried_cm-1": {"50%": 39, "90%": 99}, "percent_of_heat_by_frequency_cm-1": {"0 to 40": 53, "40 to 60": 26, "60 to 80": 8, "80 to 100": 3, "100 to 120": 3, "120 to 140": 1, "140 to 160": 1, "160 to 180": 1, "over 180": 5}, "percent_of_heat_by_branch": {"1": 24, "2": 30, "3": 24, "4": 3, "5": 2, "6": 2, "7 to 72": 15}, "modes_that_carry_the_most_heat": [{"branch": 3, "at": "q = (1/5, 0, 1/11)", "equivalent_wavevectors": 12, "frequency_cm-1": 45, "speed_km_per_s": 4.3, "lifetime_ps": 7.5, "percent_of_heat": 9.4}, {"branch": 3, "at": "q = (1/5, 0, 0)", "equivalent_wavevectors": 6, "frequency_cm-1": 38, "speed_km_per_s": 4.4, "lifetime_ps": 9.1, "percent_of_heat": 7.6}, {"branch": 2, "at": "q = (1/5, 0, 0)", "equivalent_wavevectors": 6, "frequency_cm-1": 22, "speed_km_per_s": 2.7, "lifetime_ps": 23, "percent_of_heat": 7.2}, {"branch": 2, "at": "q = (1/5, 0, 1/11)", "equivalent_wavevectors": 12, "frequency_cm-1": 26, "speed_km_per_s": 2.6, "lifetime_ps": 14, "percent_of_heat": 6.5}, {"branch": 1, "at": "q = (1/5, 0, 0)", "equivalent_wavevectors": 6, "frequency_cm-1": 21, "speed_km_per_s": 2.6, "lifetime_ps": 17, "percent_of_heat": 5.1}, {"branch": 1, "at": "q = (1/5, 0, 1/11)", "equivalent_wavevectors": 12, "frequency_cm-1": 23, "speed_km_per_s": 2.3, "lifetime_ps": 13, "percent_of_heat": 4.9}, {"branch": 3, "at": "q = (0, 0, 1/11)", "equivalent_wavevectors": 2, "frequency_cm-1": 24, "speed_km_per_s": 4.3, "lifetime_ps": 26, "percent_of_heat": 4.5}, {"branch": 2, "at": "q = (1/5, 0, 2/11)", "equivalent_wavevectors": 12, "frequency_cm-1": 35, "speed_km_per_s": 2.4, "lifetime_ps": 7.5, "percent_of_heat": 2.3}], "heat_capacity_weighted_anharmonic_linewidth_percent_of_frequency": 4.1, "cubic_forces_at_classical_thermal_displacements_percent_of_harmonic": 23, "four_phonon_percent_of_heat_carrying_phonons_scattering": 12, "tunnelling_percent_of_conductivity": 22}, "ground_state": {"method": "r²SCAN", "program": "our DFT code", "energy_above_hull_meV_per_atom": 0, "magnetic_order_without_4f_moments": "none"}, "notes_on_the_results": {"notes": ["The conductivity would be 12% higher without four-phonon scattering, and unchanged in the relaxation-time approximation.", "Our own correction for the longest sound waves, which phono3py's mesh samples poorly, gives 15% of the conductivity.", "The grains' walls are taken to scatter every phonon. The conductivity in grains includes 0.25 W/(m K) of tunnelling, which was calculated again with the walls' scattering added to the modes' widths. The values by axis within one grain include tunnelling.", "Tunnelling isn't calculated again for the mean values without four-phonon scattering and with one isotope of each element, but is held at 0.25 W/(m K).", "By the fitted force constants, the lowest optical mode at Γ is 48 cm⁻¹, moving the atoms mostly perpendicular to c, with 81% of its kinetic energy on Dy and 13% on S (10% on S2); and the lowest mode of the waves that double the cell, at M, is 45 cm⁻¹, with 67% of its kinetic energy on Dy, 20% on S (13% on S2) and 12% on Cu. A mode can be low because its atoms are heavy, so these shares needn't show which atom is held most loosely.", "At 600 K its phonons are strongly damped. Heat then also shifts their frequencies, which is left out, and can change the value by a third or more.", "A separate calculation of its harmonic spectrum, by frozen waves, found no imaginary mode at its own wavevectors."]}, "run_times": {"this_property": ["Drawing of randomly displaced supercells: 2 s on 4 vCPUs (AMD EPYC).", "Our DFT code, r²SCAN single point, 62 runs: from 12 s (72 atoms, 3 k-points) to 82 s (120 atoms, 9 k-points) on 16 vCPUs, summing to 31 min.", "Our DFT code, r²SCAN DFPT permittivity and Born charges with their ground state (24 atoms, 45 k-points, 288-point k-mesh for the field's response in a reduced basis): 7.0 min on 16 vCPUs (AMD EPYC).", "phono3py and FourPhonon, phonon Boltzmann transport with three-phonon scattering and randomly sampled four-phonon processes, after a fit of force constants to given forces (24 atoms, 275 three-phonon q-points): 6.4 min on 16 vCPUs (AMD EPYC).", "Together these used 12 vCPU-hours."]}}